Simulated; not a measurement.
{"formula": "Sc2Mg2Cu3", "space_group": "R-3m", "property": "optical response and colour of a metal", "method": {"name": "r²SCAN", "program": "dft", "known_error": "In our tests on 21 metals, its reflectance near 633 nm missed the measured one by 4 percentage points in the median, but by 19 to 28 in copper, TiN and AuAl₂, and in an earlier test by 38 in VN."}, "notes": ["The spectrum is that of independent particles, without local fields or spin–orbit coupling. The free electrons' damping isn't calculated, but taken as 0.1 eV. The transitions between bands are smeared by 0.1 eV, and their lifetimes, which would smooth peaks and dips, are left out.", "A reflectance is a flat surface's at normal incidence, and the colour is that of its mirror reflection in daylight. They and ε are means over polarisations. The film is free-standing and has that mean ε, and the sunlight is AM1.5G. The sphere is far smaller than the wavelength, and a value for a range is a mean over photon energy.", "r²SCAN puts the filled d bands of Cu too high, so any transitions from them begin too low, in a true metal by some tenths of an eV.", "The lowest plasmon is taken as the first energy at which ε₁ rises through zero with an ε₂ under 2, or under 5 if that zero is sharp. The strongest peak of energy loss can lie far higher. Over 8 eV ε₁ often grazes zero, so the plasmon can be many eV wide, and another zero could have counted. Its energy hasn't been tested against measurement."], "values": {"unscreened_plasma_energy_of_free_electrons_eV": 3.67, "least_unscreened_plasma_energy_over_polarisations_eV": 3.4, "polarisation_of_plasmon_and_onset": "along c", "lowest_plasmon_eV": 11.19, "interband_onset_eV": null, "reflectance_percent": {"450 nm": 41, "550 nm": 52, "633 nm": 58, "650 nm": 60}, "permittivity_at_633_nm": {"ε1": -7.0, "ε2": 12}, "interband_ε2": {"0.5 eV": 86, "0.75 eV": 58, "1 eV": 47, "1.25 eV": 30, "1.5 eV": 17, "2 eV": 12, "3 eV": 9.3, "5 eV": 6.6}, "plasmonic_quality_−ε1/ε2_at_633_nm": 0.57, "colour_CIELAB": {"L*": 77, "a*": 1, "b*": 10, "C*": 10}, "sunlight_absorbed_by_an_opaque_piece_percent": 37, "daylight_through_a_10_nm_film_percent": 38, "width_of_hyperbolic_range_eV": 0.0, "absorption_of_a_small_sphere_in_water_um2_per_um3": {"400 to 700 nm": 24, "700 to 1350 nm": 5.1}, "mean_interband_ε2_from_800_to_2500_nm": 46}, "structure": {"cell": {"a": 4.581, "c": 20.458}, "sites": [["Sc", "6c", 0, 0, 0.387], ["Mg", "6c", 0, 0, 0.1317], ["Cu", "3a", 0, 0, 0], ["Cu", "6c", 0, 0, 0.2587]], "relaxed_in": "r²SCAN", "starting_structure": "a calculated one from the Alexandria database"}, "ground_state": {"method": "r²SCAN", "program": "dft", "energy_above_hull_meV_per_atom": 65, "magnetic_order": "none"}, "notes_on_the_results": {"notes": ["The free electrons' plasma energy is 3.67 eV (3.4 across c and 4.2 along c). The plasmon is given for light polarised along c, where the crystal conducts best. With the transitions between bands, the lowest plasmon lies at 11.19 eV, where that polarisation's ε₁ rises through zero and ε₂, with the free electrons' part, is 0.76.", "Up to 8 eV, the mean ε₂ of the transitions between bands has a local peak of 12 at 3.6 eV. For light polarised along c, the ε₂ of the transitions between bands is already over 1 at 0.3 eV, the lowest energy that is looked at, so no onset is given. A clear window, in which it stays under 1 just above the plasmon, is looked for only where the plasmon lies under 5 eV.", "At 633 nm, by axis, ε is −4.6 + 8.6i across c and −12 + 19i along c. Depending on the polarisation, it reflects 54% across c and 67% along c, a contrast of 13 points.", "The absorption of a small sphere of it in water has no strong, clear peak between 0.5 and 5 eV, but rises to 85 μm² per μm³ by 5 eV. The sphere's plasmon needs ε₁ near −3.5 and a small ε₂.", "From 2.59 eV to 3.57 eV, ε₁ is negative for one polarisation and positive for another, and that is the widest of several such stretches. But to count as hyperbolic it has to be larger in size than ε₂ in both, and no such range is 0.05 eV wide. Within that stretch it comes nearest at 3.30 eV, where ε is 3.1 + 10i across c and −2.3 + 7.6i along c."]}, "run_times": {"this_property": ["r²SCAN single point with independent-particle optics (7 atoms, 500 k-points, 97 bands, k·p interpolation between the k-points): 35 s on 4 vCPUs (AMD EPYC)."]}}